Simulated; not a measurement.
{"formula": "LaScPd6", "space_group": "P4/mmm", "property": "Bader charges", "method": {"name": "r²SCAN, with Bader's analysis of the density", "program": "our DFT code", "known_error": "In our tests on over 100 crystals, our DFT code's and VASP's mean charges of an element differed by 0.01 e in the median, and by about 0.3 e at most, in perchlorates, where our DFT code's match a calculation with all the electrons."}, "notes": ["A Bader charge is not an oxidation state: in a salt it's usually smaller, and in an alloy it also counts how the atoms share the space.", "Our own script averages the atoms' charges, and gives any maximum of the density on a bond between two like atoms of a non-metal or metalloid to those atoms.", "Electrons between the atoms, as in an electride, count as an atom's unless the density has a maximum there."], "structure": {"cell": {"a": 4.106, "c": 8.115}, "sites": [["La", "1a", 0, 0, 0], ["Sc", "1b", 0, 0, 0.5], ["Pd", "1c", 0.5, 0.5, 0], ["Pd", "1d", 0.5, 0.5, 0.5], ["Pd", "4i", 0, 0.5, 0.2666]], "relaxed_in": "r²SCAN", "starting_structure": "a calculated one from the Alexandria database"}, "values": {"mean_charges_e": {"La": 1.45, "Sc": 1.67, "Pd": -0.52}, "mean_basin_volumes_Å3": {"La": 17.9, "Sc": 10.1, "Pd": 18.1}}, "ground_state": {"method": "r²SCAN", "program": "our DFT code", "energy_above_hull_meV_per_atom": 9, "magnetic_order": "none"}, "run_times": {"this_property": ["Our DFT code, r²SCAN single point with Bader charges (8 atoms, 648 k-points): 23 s on 4 vCPUs (AMD EPYC)."]}}